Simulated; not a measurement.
{"formula": "Sr(VO)2(AsO4)2", "space_group": "P2_12_12_1", "property": "surface energy and band edges", "of": {"face": "(0 1 0)", "termination": "half a plane of O, with As at 0.92 Å, Sr at 1.40 Å, O at 1.58 Å, O at 2.06 Å, half a plane of O at 2.60 Å, O at 3.02 Å, VO at 3.25 Å, O at 3.67 Å, O at 3.86 Å, O at 4.00 Å, O at 4.23 Å, VAs at 4.34 Å, VAs at 4.59 Å, O at 4.70 Å, O at 4.93 Å, O at 5.07 Å, O at 5.26 Å, VO at 5.68 Å, O at 5.91 Å and 2 O at 6.30 Å beneath it as cut"}, "method": {"name": "r²SCAN+U (U = 1 eV on V) on a slab", "program": "dft"}, "notes": ["The cut isn't flat, but goes round some atoms.", "The cut breaks 6.4 Sr–O (2.55 to 2.89 Å), 3.2 As–O (1.70 Å) and 3.2 V–O (2.01 Å) bonds per nm², besides 1.6 Sr–O (3.42 Å) contacts, for the two new faces together.", "In the slab, the orbitals that have a U started from the crystal's own filling. The free atoms were slightly shaken. The outer ions' other fillings weren't searched, and one may lie lower.", "The slab is bare and stoichiometric. A learned potential (PET-OMat) chose its cut and starting positions, from which r²SCAN+U relaxed it.", "The remaining notes are on the crystal's structure and ground state.", "r²SCAN+U can choose the wrong magnetic order, or give one to a crystal that really has none.", "A U can give moments to a compound with one d electron that really has none, as it does the metal SrVO₃, and VO₂, whose ions really pair."], "caution": "Some of these results are doubtful; see the notes after them.", "values": {"surface_energy_J_per_m2": null, "ionisation_energy_eV": null, "electron_affinity_eV": null}, "structure": {"cell": {"a": 4.909, "b": 12.552, "c": 12.735}, "sites": [["Sr", "4a", 0.2424, 0.0056, 0.2674], ["V", "4a", 0.004, 0.8473, 0.0066], ["V", "4a", 0.2241, 0.2427, 0.0971], ["As", "4a", 0.0447, 0.4675, 0.9983], ["As", "4a", 0.2371, 0.2619, 0.7193], ["O", "4a", 0.0197, 0.1868, 0.223], ["O", "4a", 0.0216, 0.2018, 0.8029], ["O", "4a", 0.0186, 0.7132, 0.4892], ["O", "4a", 0.095, 0.3943, 0.1096], ["O", "4a", 0.0912, 0.8988, 0.6042], ["O", "4a", 0.1032, 0.3653, 0.6506], ["O", "4a", 0.1712, 0.8463, 0.1465], ["O", "4a", 0.1701, 0.4802, 0.4475], ["O", "4a", 0.1777, 0.0583, 0.4554], ["O", "4a", 0.2405, 0.7311, 0.968]], "relaxed_in": "r²SCAN+U (U = 1 eV on V)", "starting_structure": "a calculated one from the Materials Project", "slab": {"atoms": 60, "thickness_A": 12.6, "surface_cell": {"a": 4.91, "b": 12.74, "gamma": 90.0}}}, "ground_state": {"method": "r²SCAN+U", "program": "dft", "energy_above_hull_meV_per_atom": 0, "magnetic_order": "antiferromagnetic", "kind_of_order_is_decided_in_this_method": false}, "notes_on_the_results": {"notes": ["Those differ slightly, which adds to the error of any difference between the runs, and can by itself fail a check.", "The slab, or the cell that it's set against, may not have kept the crystal's state of spins and orbitals. So its figures are unreliable, and none is given as a value.", "The remaining notes are on the crystal's structure and ground state.", "The magnetic order is undecided, since the lowest states are too close to rank with confidence.", "The gap depends on the order: in r²SCAN+U and on the same k-points, another state, with a net moment of 2.0 μB per formula unit, has a gap that is 0.07 eV narrower."], "on_the_method": {"known_error": "None applies, since it gives no value."}}, "run_times": {"this_property": ["The learned potential PET-OMat, first guess at the structure, which DFT may not use (60 atoms): 18 s on 4 vCPUs (AMD EPYC).", "The learned potential PET-OMat, screening and relaxations of candidate slabs, 6 runs: from 7 s (at most 96 atoms) to 18 min (at most 200 atoms, 10 faces) on 16 vCPUs, summing to 31 min.", "r²SCAN+U single point, 15 runs (spin-polarised): from 37 s (60 atoms, 10 k-points, cell with vacuum) to 77 min (180 atoms, 10 k-points, cell with vacuum) on 16 vCPUs, summing to 2.7 h.", "r²SCAN+U single point, 4 runs (spin-polarised, cell with vacuum): from 28 min (120 atoms, 60 k-points) to 86 min (180 atoms, 48 k-points) on 32 vCPUs (Intel Xeon), summing to 3.7 h.", "r²SCAN+U relaxation in a fixed cell, 7 runs (spin-polarised): from 60 s (60 atoms, 20 k-points, 6 steps) to 6.3 min (120 atoms, 4 k-points, cell with vacuum, 11 steps) on 16 vCPUs, summing to 25 min.", "r²SCAN+U relaxation in a fixed cell (180 atoms, 10 k-points, spin-polarised, cell with vacuum, 10 steps): 29 min on 32 vCPUs (Intel Xeon).", "r²SCAN+U single point (180 atoms, 10 k-points, spin-polarised, cell with vacuum): 48 min on 32 vCPUs (Intel Xeon).", "r²SCAN+U single point with band energies, 2 runs (12 k-points, spin-polarised): 19 s (60 atoms, bands at 1 k-point) and 13 min (180 atoms, bands at 22 k-points, cell with vacuum) on 16 vCPUs (AMD EPYC).", "HSE06 single point with band energies (60 atoms, 8 k-points, bands at 1 k-point, spin-polarised): 2.5 min on 32 vCPUs (Intel Xeon).", "HSE06 single point (120 atoms, 4 k-points, spin-polarised, cell with vacuum): 3.6 h on 32 vCPUs (Intel Xeon).", "Together these used 340 vCPU-hours.", "These runs were for 6 cuts of its faces together."]}}